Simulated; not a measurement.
{"formula": "Sr2SnS3F2", "space_group": "Pnma", "property": "spin–orbit splittings at the band edges", "method": {"name": "r²SCAN with spin–orbit coupling", "program": "dft", "known_error": "In our tests on 11 semiconductors with no atom heavier than tellurium, r²SCAN's split-off energies were typically 5% under the measured ones (in Carrier and Wei, arXiv:cond-mat/0403409), while its gaps are usually too narrow, and its spin splittings have had only one test against measurement (Sakano et al., arXiv:1205.3005)."}, "notes": ["The bands, and so the gap, were made self-consistent with spin–orbit coupling, with no atom moved.", "The crystal has an inversion, which with time reversal keeps every level twofold, so no band's spins are split.", "The remaining notes are on the crystal's structure and ground state.", "The gap in r²SCAN is typically 20 to 30% too narrow, by our tests."], "structure": {"cell": {"a": 5.967, "b": 18.898, "c": 5.975}, "sites": [["Sr", "8d", 0.2469, 0.073, -0.0024], ["Sn", "4c", 0.343, 0.25, 0.5727], ["S", "4c", 0.2511, 0.25, -0.0238], ["S", "8d", 0.2571, 0.6326, -0.0137], ["F", "8d", 0.0008, 0.4997, 0.2525]], "relaxed_in": "r²SCAN", "starting_structure": "a measured one from the Crystallography Open Database"}, "values": {"r²SCAN_gap_without_the_coupling_eV": 2.53, "r²SCAN_gap_with_the_coupling_eV": 2.52, "valence_top_at": "Γ", "conduction_bottom_at": "Γ", "valence_spin_splitting_meV": 0, "valence_spin_splitting_coefficient_α_eV_Å": 0, "conduction_spin_splitting_meV": 0, "conduction_spin_splitting_coefficient_α_eV_Å": 0}, "measured": ["Measured on Sr2SnS3F2 (orthorhombic): band gap 3.06 eV."], "ground_state": {"method": "r²SCAN", "program": "dft", "energy_above_hull_meV_per_atom": 0, "magnetic_order": "none"}, "notes_on_the_results": {"notes": ["Without the coupling, neither edge is a threefold level that lies clear of the other bands, so no split-off energy is given."]}, "run_times": {"this_property": ["r²SCAN+SOC single point with band energies (32 atoms, 16 k-points, with a search for the band edges over many further k-points): 32 s on 16 vCPUs (AMD EPYC)."]}}